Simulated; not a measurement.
{"formula": "Sr2PbZrO6", "space_group": "P2_1/c", "property": "spin–orbit splittings at the band edges", "method": {"name": "r²SCAN with spin–orbit coupling", "program": "dft", "known_error": "In our tests on 11 semiconductors with no atom heavier than tellurium, r²SCAN's split-off energies were typically 5% under the measured ones (in Carrier and Wei, arXiv:cond-mat/0403409), while its gaps are usually too narrow, and its spin splittings have had only one test against measurement (Sakano et al., arXiv:1205.3005)."}, "notes": ["The bands, and so the gap, were made self-consistent with spin–orbit coupling, with no atom moved.", "The crystal has an inversion, which with time reversal keeps every level twofold, so no band's spins are split.", "Coordinates of k are in the reciprocal axes of the conventional cell.", "The remaining notes are on the crystal's structure and ground state.", "The gap in r²SCAN is typically 20 to 30% too narrow, by our tests."], "values": {"r²SCAN_gap_without_the_coupling_eV": 2.83, "r²SCAN_gap_with_the_coupling_eV": 2.84, "valence_top_at": "zone-boundary point k = (0.5, 0, 0)", "conduction_bottom_at": "Γ", "valence_spin_splitting_meV": 0, "valence_spin_splitting_coefficient_α_eV_Å": 0, "conduction_spin_splitting_meV": 0, "conduction_spin_splitting_coefficient_α_eV_Å": 0}, "structure": {"cell": {"a": 5.828, "b": 5.91, "c": 10.123, "beta": 125.13}, "sites": [["Sr", "4e", 0.2405, 0.0388, 0.7495], ["Pb", "2a", 0, 0, 0], ["Zr", "2d", 0.5, 0, 0.5], ["O", "4e", 0.1707, 0.2051, 0.4572], ["O", "4e", 0.2508, 0.7147, 0.4549], ["O", "4e", 0.3379, 0.025, 0.2547]], "relaxed_in": "r²SCAN", "starting_structure": "a calculated one from the Alexandria database"}, "ground_state": {"method": "r²SCAN", "program": "dft", "energy_above_hull_meV_per_atom": 0, "magnetic_order": "none"}, "notes_on_the_results": {"notes": ["Without the coupling, neither edge is a threefold level that lies clear of the other bands, so no split-off energy is given."]}, "run_times": {"this_property": ["r²SCAN+SOC single point with band energies (20 atoms, 36 k-points, with a search for the band edges over many further k-points): 23 s on 16 vCPUs (Intel Xeon)."]}}